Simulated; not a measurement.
{"formula": "Ti5O9", "space_group": "P1", "property": "electronic permittivity and Born charges", "method": {"name": "HSE06 perturbation theory, with the ions held, on the structure from r²SCAN+U (U = 1.4 eV on Ti), in its magnetic order", "program": "dft", "known_error": "In our tests of HSE06 on 15 magnetic insulators, beside four in which it gave no value or didn't finish, the electronic permittivity was typically 6% from the measured one, and no crystal's mean error was much over 10%, except in two compounds of Eu, whose values were 20 and 51% too high."}, "notes": ["The indices and the reflectance, at normal incidence, hold well below the gap and above the vibrations, and the polarisability is by Clausius and Mossotti's relation. A single permittivity is a mean over directions, and the single index and the reflectance follow from the mean electronic permittivity. The principal indices are listed lowest first, and the birefringence is their spread.", "Tensors have x along a and y in the plane of a and b, and a Born tensor is that of the atom at its site's listed position, with a row for each direction of the field. An element's sites are numbered in the structure's order.", "The structure's stability wasn't tested in HSE06.", "The remaining notes are on the crystal's structure and ground state.", "A real form can lie above another if it is made at high pressure or temperature. DFT can also misrank two forms, as r²SCAN puts rutile above anatase, and hcp Co above bcc.", "r²SCAN+U can choose the wrong magnetic order, or give one to a crystal that really has none.", "A U can give moments to a compound with one d electron that really has none, as it does the metal SrVO₃, and VO₂, whose ions really pair."], "caution": "Some of these results are doubtful; see the notes after them.", "structure": {"cell": {"a": 5.627, "b": 7.11, "c": 8.55, "alpha": 69.9, "beta": 74.65, "gamma": 71.39}, "sites": [["Ti", "1a", 0, 0, 0], ["Ti", "1a", 0.0164, 0.4991, 0.0012], ["Ti", "1a", 0.0895, 0.4674, 0.626], ["Ti", "1a", 0.0865, 0.9707, 0.6312], ["Ti", "1a", 0.3768, 0.1688, 0.2169], ["Ti", "1a", 0.3859, 0.6708, 0.2201], ["Ti", "1a", 0.4479, 0.1468, 0.8485], ["Ti", "1a", 0.4659, 0.6421, 0.8515], ["Ti", "1a", 0.731, 0.3192, 0.4185], ["Ti", "1a", 0.7306, 0.8216, 0.4279], ["O", "1a", 0.014, 0.31, 0.2325], ["O", "1a", 0.111, 0.6671, 0.4088], ["O", "1a", 0.1454, 0.6933, 0.0625], ["O", "1a", 0.1468, 0.6736, 0.7442], ["O", "1a", 0.3174, 0.9668, 0.1046], ["O", "1a", 0.3182, 0.9485, 0.79], ["O", "1a", 0.3537, 0.9715, 0.4517], ["O", "1a", 0.421, 0.3573, 0.9633], ["O", "1a", 0.4428, 0.3362, 0.6179], ["O", "1a", 0.482, 0.3661, 0.2887], ["O", "1a", 0.6436, 0.6262, 0.3433], ["O", "1a", 0.6473, 0.6306, 0.0061], ["O", "1a", 0.7201, 0.6275, 0.6697], ["O", "1a", 0.7516, 0.0158, 0.1843], ["O", "1a", 0.816, 0.0149, 0.8467], ["O", "1a", 0.8204, 0.0201, 0.509], ["O", "1a", 0.9863, 0.2836, 0.5643], ["O", "1a", 1.0444, 0.2927, 0.8801]], "relaxed_in": "r²SCAN+U (U = 1.4 eV on Ti)", "starting_structure": "a measured one from the Crystallography Open Database"}, "values": {"electronic_permittivity": 6.53, "refractive_index": 2.56, "principal_refractive_indices": [2.382, 2.579, 2.697], "birefringence": 0.315, "reflectance_below_the_gap": 0.191, "electronic_polarisability_Å3_per_formula_unit": 23.2, "electronic_permittivity_tensor": [[6.74, -0.43, 0.14], [-0.43, 6.01, -0.49], [0.14, -0.49, 6.85]], "born_charges_e": [{"site": "Ti1", "mean": 5.31, "tensor": [[5.18, -0.06, -0.47], [-0.01, 4.69, -0.45], [-0.17, 0.11, 6.07]]}, {"site": "Ti2", "mean": 3.59, "tensor": [[2.96, 0.31, 0], [0.43, 4.04, 0.26], [0.49, 0.03, 3.77]]}, {"site": "Ti3", "mean": 6.27, "tensor": [[6.56, -0.26, 0.87], [-0.63, 6.31, -0.41], [0.5, -0.6, 5.95]]}, {"site": "Ti4", "mean": 5.5, "tensor": [[4.97, -0.19, 0.02], [-0.78, 5.37, -0.29], [0.13, -0.54, 6.17]]}, {"site": "Ti5", "mean": 3.99, "tensor": [[4.82, -0.69, 0.87], [-1.05, 4.16, -0.14], [0.1, -0.06, 3.0]]}, {"site": "Ti6", "mean": 5.74, "tensor": [[5.15, -0.93, 0.5], [-0.57, 5.57, -0.71], [-0.01, -0.53, 6.49]]}, {"site": "Ti7", "mean": 3.68, "tensor": [[2.84, 0.18, 0.16], [0.59, 4.22, 0.4], [0.4, 0.2, 3.97]]}, {"site": "Ti8", "mean": 5.4, "tensor": [[5.33, 0.25, -0.86], [-0.09, 4.87, -0.17], [-0.14, 0.04, 6.0]]}, {"site": "Ti9", "mean": 6.2, "tensor": [[6.56, -1.81, 0.15], [-0.6, 5.26, -0.77], [-0.24, -0.15, 6.78]]}, {"site": "Ti10", "mean": 4.06, "tensor": [[4.28, 1.41, 0.11], [0.65, 4.07, 0.96], [0.04, 0.5, 3.83]]}, {"site": "O1", "mean": -3.01, "tensor": [[-2.94, 0.98, 0.9], [0.89, -2.02, 0.59], [0.74, 0.12, -4.07]]}, {"site": "O2", "mean": -2.8, "tensor": [[-2.65, 0.5, 1.49], [0.89, -1.84, 0.02], [1.0, 0.39, -3.92]]}, {"site": "O3", "mean": -2.75, "tensor": [[-2.6, -0.14, -0.51], [-0.33, -3.59, -0.23], [-0.51, 0.39, -2.06]]}, {"site": "O4", "mean": -2.76, "tensor": [[-2.17, -1.03, -0.06], [-0.38, -3.3, 0.51], [-0.89, 0.8, -2.8]]}, {"site": "O5", "mean": -2.6, "tensor": [[-2.2, -0.41, -0.26], [-0.28, -3.23, 0.52], [-0.98, 0.5, -2.38]]}, {"site": "O6", "mean": -2.79, "tensor": [[-2.39, -0.05, -0.38], [-0.38, -3.75, -0.25], [-0.75, 0.48, -2.22]]}, {"site": "O7", "mean": -2.44, "tensor": [[-2.89, 0.9, 0.86], [1.25, -1.67, -0.38], [1.15, -0.31, -2.77]]}, {"site": "O8", "mean": -2.59, "tensor": [[-2.16, -0.57, 0.28], [-0.25, -3.16, 0.22], [-0.04, 0.53, -2.45]]}, {"site": "O9", "mean": -3.07, "tensor": [[-2.96, 1.25, 0.26], [0.87, -2.04, 0.71], [1.01, 0.23, -4.21]]}, {"site": "O10", "mean": -2.8, "tensor": [[-3.1, -0.23, -1.33], [-0.16, -3.27, 0.34], [-0.95, 0.2, -2.03]]}, {"site": "O11", "mean": -2.87, "tensor": [[-3.11, -0.41, -1.24], [-0.35, -3.33, 0.27], [-1.19, -0.08, -2.16]]}, {"site": "O12", "mean": -2.46, "tensor": [[-2.78, 0.36, -0.66], [0.16, -1.5, -0.53], [-0.41, -0.73, -3.09]]}, {"site": "O13", "mean": -2.87, "tensor": [[-2.76, 0.91, 1.22], [0.99, -1.84, -0.35], [1.64, -0.64, -4.02]]}, {"site": "O14", "mean": -2.73, "tensor": [[-2.51, 0.8, 0.84], [0.8, -1.79, -0.04], [1.56, -0.6, -3.9]]}, {"site": "O15", "mean": -2.58, "tensor": [[-3.05, 0.44, -0.51], [0.24, -1.5, -0.4], [-0.32, -0.79, -3.2]]}, {"site": "O16", "mean": -2.95, "tensor": [[-3.14, -0.17, -1.28], [-0.5, -3.68, 0.29], [-0.78, 0.55, -2.05]]}, {"site": "O17", "mean": -2.98, "tensor": [[-3.2, -1.06, -1.22], [-1.11, -3.77, -0.13], [-1.17, -0.24, -1.96]]}, {"site": "O18", "mean": -2.69, "tensor": [[-2.06, -0.28, 0.25], [-0.27, -3.28, 0.19], [-0.2, 0.21, -2.73]]}]}, "ground_state": {"method": "r²SCAN+U", "program": "dft", "energy_above_hull_meV_per_atom": 11, "magnetic_order": "ferromagnetic", "kind_of_order_is_decided_in_this_method": false}, "notes_on_the_results": {"notes": ["Where the gap without exact exchange is narrow or closed, as it is here, HSE06's electronic permittivity can be far off.", "The remaining notes are on the crystal's structure and ground state.", "Started from a learned potential's guess instead, DFT relaxes the crystal into another form, with space group P1 and 10.71 Å³ per atom, which is 9 meV per atom lower.", "Another structure of this formula, in space group P-1, lies 9 meV per atom below the crystal.", "The magnetic order is undecided, since the lowest states are too close to rank with confidence.", "The magnetic order is in doubt, since the runs that ranked the orders may have filled the orbitals differently."]}, "run_times": {"this_property": ["HSE06 single point (28 atoms, 30 k-points, spin-polarised): 20 min on 16 vCPUs (AMD EPYC).", "HSE06 DFPT permittivity and Born charges with their ground state (28 atoms, 30 k-points, spin-polarised): 1.7 h on 32 vCPUs (AMD EPYC).", "Together these used 60 vCPU-hours."]}}